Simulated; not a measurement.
{"material": "amorphous SiO₂/largely crystalline HfO₂ with an oxide layer of 75% Pm and 25% Pb", "family": "dipole layers between amorphous silica and largely crystalline hafnia", "design": {"dopant": "Pm", "codopant": "Pb", "share": 25}, "added_cations_1e14_per_cm2": {"Pb": 1.81, "Pm": 5.44}, "method": "Learned potentials made this structure. NEP89 quenched the two films, and PET-MAD relaxed them, and then, with every mass set to 25 u, melted the middle of the stack at 5000 K, held it at 3200 K for 4.5 ps, cooled it to 1400 K in 9 ps and then to 100 K, and relaxed it. r²SCAN in our DFT code at 500 eV (PAW, Γ point, dipole correction) then relaxed it for up to 12 steps, towards 0.12 eV/Å. Atoms tagged 0 stayed where the potentials put them, and those tagged 2 moved as one body. The undoped stacks' and crystalline oxides' values were calculated beforehand in our DFT code, with the same PAW files. A threshold shift is the vacuum step of a blank, which is the same stack with a layer of HfO₂, less this stack's. The learned potential is poor for open 4f shells, so it melted La in place of Pm, and only the DFT relaxation tells the two apart. There Pm is trivalent, with its 4f electrons held in the core, so their levels are left out of the gap.", "check_against_measurements": "This method missed its check: for six elements, differences between mean shifts were 0.32 V off, where 0.25 was allowed and predicting no change gives 0.44. That supports a large change's direction, and not its size. The other quantities are unchecked. No measured shift was compared for Pb. No measured shift was compared for Pm.", "limits": "There is no silicon channel, gate metal or fixed charge, and the layer was put at the interface by hand. The potentials have no explicit long-range electrostatics. PET-MAD's energies favour large dipoles more than r²SCAN's do, so it probably exaggerates differences between layers. The slab's free faces can set its gap. The melt's height is fixed by an assumed volume for each oxide, which the added thickness mostly repeats.", "note": "This is one small glass. Its step scatters from glass to glass by 0.6 to 1.2 V, depending on the layer, so only the mean of many is a prediction. A state's shares are as our DFT code divides it among the atoms, and another division would give other shares.", "caution": "Some of these results are doubtful; see the notes after them.", "zero_of_the_shifts": "The blank only adds HfO₂ to HfO₂, which should shift nothing, yet its vacuum step lies 0.26 ± 0.05 V from that of the stack with no layer, for an unknown cause. So the zero of these shifts is unsure by about that much, and those from the blank were mostly more negative than the measured ones.", "threshold_shift_of_all_cells_V": {"mean": -0.621, "standard_error": 0.069, "cells": 128, "mean_from_the_stack_with_no_layer": -0.356}, "r2SCAN": {"vacuum_step_hafnia_less_silica_eV": -0.777, "slab_gap_eV": 3.967, "highest_filled_state_shares": {"O": 0.95, "Si": 0.01, "Hf": 0.0, "Pm": 0.04, "Pb": 0.0}, "lowest_empty_state_shares": {"O": 0.44, "Si": 0.02, "Hf": 0.09, "Pm": 0.02, "Pb": 0.43}, "threshold_shift_V": -0.592, "largest_force_left_eV_per_angstrom": 0.114, "dopants": {"Pb": {"effective_coordination_number": 3.78, "oxygen_bond_angstrom": 2.391, "share_of_its_oxygens_on_Si": 0.5, "share_of_its_oxygens_on_Hf": 0.5}, "Pm": {"effective_coordination_number": 5.14, "oxygen_bond_angstrom": 2.353, "share_of_its_oxygens_on_Si": 0.43, "share_of_its_oxygens_on_Hf": 0.52}}, "Si_O_Si_bridges": 43, "oxygens_on_one_Si": 10, "O_O_bonds": 0}, "structure_from_the_learned_potentials": {"cell_angstrom": [10.5, 10.5, 29.0], "elements": "O O Si O O O O Si Si O O Si O O O Si O O Si Si Si O O Si O O O Si O O Si Si O O O O O Si Si O O O Si Si O O Si O O Si O O O O O O O O O Si O Si Si O O O O Si Si O O Si Hf O O O Hf Hf O O O Hf O Hf O Hf Hf O O Hf Hf O O O O Hf O O O O Hf Hf O Hf Hf O O O O O O O O O Hf Hf Hf Hf O O O O O Hf O O Hf O O O O Hf O O O Hf Hf O O O Hf O O O Pm O O Pm Pm O Pb Pm O Pm O O O O O O O Pm Pb", "tags": "1000101110101100011011011111001100111011010100010001010111100101000010001122121211112122222221222112121221121122111212221221111111121222112212211111111111111111111", "positions_angstrom": [[9.754, 1.004, 11.77], [0.514, 7.755, 7.846], [7.578, 5.099, 5.885], [5.448, 2.96, 7.239], [10.467, 9.138, 10.731], [6.96, 9.418, 5.668], [9.782, 6.662, 9.537], [8.388, 1.903, 11.448], [2.855, 0.392, 9.343], [1.35, 4.02, 5.301], [1.516, 0.177, 12.428], [0.034, 3.964, 6.285], [1.416, 0.853, 10.0], [7.741, 8.678, 16.345], [3.249, 5.728, 5.531], [6.077, 6.374, 8.139], [7.47, 6.648, 5.311], [1.841, 6.056, 9.493], [0.49, 0.151, 11.142], [3.808, 7.034, 6.295], [6.564, 3.163, 13.528], [8.843, 3.354, 10.984], [5.039, 7.69, 5.466], [6.608, 7.202, 11.159], [6.497, 6.309, 12.452], [8.359, 9.131, 9.186], [7.591, 0.995, 10.346], [4.175, 3.558, 11.291], [6.71, 7.757, 7.572], [0.316, 5.029, 7.476], [7.974, 0.204, 9.0], [3.013, 0.925, 12.695], [4.504, 6.445, 7.669], [2.979, 3.756, 7.372], [7.5, 1.974, 12.816], [3.426, 2.084, 11.582], [0.975, 6.214, 12.017], [4.164, 3.02, 8.196], [2.293, 6.202, 11.113], [8.225, 7.638, 11.238], [4.05, 3.232, 5.048], [3.159, 7.634, 11.369], [5.555, 2.891, 5.633], [9.283, 8.148, 10.102], [9.461, 0.794, 8.479], [3.743, 1.508, 8.604], [9.966, 0.881, 6.949], [5.656, 8.526, 11.316], [0.534, 10.145, 6.637], [2.902, 4.169, 5.781], [2.411, 9.718, 8.376], [6.263, 6.42, 9.75], [6.595, 4.036, 5.121], [5.417, 3.564, 12.352], [0.008, 2.388, 6.673], [5.807, 2.631, 14.875], [3.922, 10.01, 12.778], [3.232, 4.889, 11.502], [3.81, 10.078, 10.339], [0.559, 6.25, 8.487], [9.084, 4.483, 5.719], [9.356, 8.459, 16.226], [1.488, 8.949, 7.291], [4.534, 3.639, 9.678], [8.576, 0.774, 6.139], [6.12, 1.372, 5.458], [6.996, 5.216, 7.42], [7.029, 0.372, 6.394], [4.111, 8.977, 11.469], [2.605, 8.134, 6.405], [6.599, 0.377, 8.018], [6.583, 7.89, 5.947], [1.878, 1.866, 18.371], [9.671, 7.11, 15.279], [6.546, 5.447, 23.944], [1.627, 0.199, 22.138], [4.537, 3.521, 19.771], [2.738, 8.946, 22.42], [8.202, 5.454, 20.325], [9.404, 3.697, 21.939], [7.248, 5.54, 16.403], [1.808, 5.136, 18.61], [0.501, 0.418, 18.645], [9.396, 3.845, 19.833], [4.104, 1.949, 23.908], [3.558, 6.966, 16.549], [0.152, 0.195, 23.525], [4.157, 0.199, 21.944], [9.353, 1.948, 23.899], [2.741, 1.948, 22.429], [7.988, 5.446, 22.416], [9.351, 5.451, 23.895], [6.548, 8.942, 23.944], [2.992, 1.882, 20.235], [1.295, 1.947, 23.952], [5.403, 0.193, 23.529], [4.155, 3.696, 21.945], [8.959, 2.324, 15.981], [2.221, 8.622, 16.461], [6.874, 3.694, 22.137], [4.26, 7.138, 19.823], [5.401, 7.194, 23.522], [4.695, 8.234, 15.432], [5.402, 3.695, 23.53], [7.99, 1.946, 22.422], [0.023, 5.745, 19.268], [2.941, 5.351, 20.283], [1.624, 3.697, 22.139], [5.627, 3.746, 17.969], [5.561, 10.442, 17.726], [9.402, 7.195, 21.933], [6.874, 0.195, 22.135], [0.218, 8.821, 20.073], [1.682, 2.171, 16.441], [6.789, 5.401, 18.362], [0.149, 3.696, 23.528], [6.964, 9.063, 18.29], [2.738, 5.448, 22.422], [1.294, 5.449, 23.946], [9.406, 0.2, 21.937], [2.587, 7.146, 18.535], [4.152, 7.194, 21.938], [6.547, 1.943, 23.948], [4.424, 0.137, 19.739], [8.679, 1.978, 20.258], [3.152, 3.558, 18.23], [1.565, 9.037, 18.54], [5.097, 6.885, 17.894], [5.558, 1.796, 19.801], [8.175, 0.14, 18.284], [2.952, 8.981, 20.246], [0.149, 7.196, 23.52], [7.771, 7.193, 18.546], [1.621, 7.197, 22.127], [4.104, 8.944, 23.894], [7.988, 8.945, 22.414], [9.36, 7.304, 19.766], [0.648, 3.354, 18.994], [6.872, 7.196, 22.127], [1.296, 8.943, 23.944], [9.426, 0.098, 19.838], [9.353, 8.947, 23.89], [4.102, 5.449, 23.9], [2.042, 5.452, 16.638], [9.309, 4.608, 15.894], [4.366, 5.606, 15.289], [8.137, 9.024, 20.259], [9.399, 5.08, 12.28], [0.141, 1.596, 14.676], [8.314, 3.944, 18.185], [4.036, 10.265, 15.92], [3.605, 3.505, 15.652], [10.391, 3.84, 13.983], [7.052, 1.989, 17.246], [7.577, 4.386, 13.893], [5.479, 8.838, 19.784], [2.812, 1.676, 14.084], [3.003, 0.092, 18.223], [10.128, 9.648, 15.359], [5.456, 5.412, 19.993], [10.114, 8.271, 17.703], [6.386, 6.75, 14.725], [1.072, 8.146, 14.388]]}, "structure_after_r2SCAN": {"cell_angstrom": [10.5, 10.5, 29.0], "elements": "O O Si O O O O Si Si O O Si O O O Si O O Si Si Si O O Si O O O Si O O Si Si O O O O O Si Si O O O Si Si O O Si O O Si O O O O O O O O O Si O Si Si O O O O Si Si O O Si Hf O O O Hf Hf O O O Hf O Hf O Hf Hf O O Hf Hf O O O O Hf O O O O Hf Hf O Hf Hf O O O O O O O O O Hf Hf Hf Hf O O O O O Hf O O Hf O O O O Hf O O O Hf Hf O O O Hf O O O Pm O O Pm Pm O Pb Pm O Pm O O O O O O O Pm Pb", "tags": "1000101110101100011011011111001100111011010100010001010111100101000010001122121211112122222221222112121221121122111212221221111111121222112212211111111111111111111", "positions_angstrom": [[9.745, 0.948, 11.729], [0.514, 7.755, 7.846], [7.578, 5.099, 5.885], [5.448, 2.96, 7.239], [10.473, 9.106, 10.644], [6.96, 9.418, 5.668], [9.761, 6.639, 9.498], [8.33, 1.788, 11.414], [2.894, 0.368, 9.356], [1.35, 4.02, 5.301], [1.48, 0.096, 12.371], [0.034, 3.964, 6.285], [1.427, 0.832, 9.968], [7.402, 8.056, 15.892], [3.249, 5.728, 5.531], [6.077, 6.374, 8.139], [7.47, 6.648, 5.311], [1.832, 6.014, 9.477], [0.478, 0.112, 11.071], [3.808, 7.034, 6.295], [6.449, 2.848, 13.458], [8.685, 3.268, 10.986], [5.039, 7.69, 5.466], [6.676, 7.125, 11.14], [6.832, 6.082, 12.319], [8.426, 9.083, 8.993], [7.581, 0.835, 10.328], [4.116, 3.452, 11.249], [6.71, 7.757, 7.572], [0.316, 5.029, 7.476], [7.988, 0.149, 8.95], [2.981, 0.841, 12.59], [4.504, 6.445, 7.669], [2.979, 3.756, 7.372], [7.405, 1.696, 12.748], [3.373, 1.952, 11.418], [0.861, 6.014, 11.966], [4.164, 3.02, 8.196], [2.214, 6.077, 11.109], [8.189, 7.781, 11.142], [4.05, 3.232, 5.048], [3.038, 7.535, 11.392], [5.555, 2.891, 5.633], [9.281, 8.14, 10.006], [9.461, 0.794, 8.479], [3.743, 1.508, 8.604], [9.966, 0.881, 6.949], [5.57, 8.29, 11.453], [0.534, 10.145, 6.637], [2.902, 4.169, 5.781], [2.411, 9.718, 8.376], [6.267, 6.391, 9.735], [6.595, 4.036, 5.121], [5.338, 3.369, 12.314], [0.008, 2.388, 6.673], [5.707, 2.223, 14.764], [3.866, 9.919, 12.712], [3.181, 4.785, 11.483], [3.844, 9.938, 10.284], [0.559, 6.25, 8.487], [9.084, 4.483, 5.719], [9.038, 7.935, 15.731], [1.488, 8.949, 7.291], [4.532, 3.636, 9.662], [8.576, 0.774, 6.139], [6.12, 1.372, 5.458], [6.996, 5.216, 7.42], [7.029, 0.372, 6.394], [4.05, 8.839, 11.455], [2.605, 8.134, 6.405], [6.599, 0.377, 8.018], [6.583, 7.89, 5.947], [1.543, 1.275, 17.981], [9.372, 6.609, 14.747], [6.236, 4.838, 23.509], [1.317, -0.41, 21.703], [4.205, 2.919, 19.376], [2.428, 8.337, 21.985], [7.916, 4.853, 19.898], [9.094, 3.089, 21.505], [7.003, 5.081, 16.14], [1.468, 4.567, 18.176], [0.181, -0.171, 18.24], [9.062, 3.21, 19.407], [3.794, 1.34, 23.474], [3.262, 6.428, 16.109], [-0.158, -0.413, 23.09], [3.847, -0.409, 21.509], [9.043, 1.34, 23.465], [2.431, 1.34, 21.994], [7.678, 4.838, 21.982], [9.041, 4.843, 23.461], [6.238, 8.333, 23.51], [2.693, 1.28, 19.83], [0.985, 1.338, 23.517], [5.093, -0.415, 23.094], [3.845, 3.087, 21.51], [8.672, 1.874, 15.685], [1.886, 8.062, 16.039], [6.564, 3.086, 21.702], [3.907, 6.572, 19.392], [5.091, 6.585, 23.088], [4.425, 7.726, 15.064], [5.092, 3.086, 23.095], [7.68, 1.337, 21.987], [-0.437, 5.133, 18.49], [2.565, 4.791, 19.862], [1.314, 3.088, 21.704], [5.254, 3.165, 17.511], [5.274, 9.921, 17.29], [9.092, 6.587, 21.498], [6.564, -0.413, 21.7], [-0.109, 8.182, 19.604], [1.349, 1.634, 16.087], [6.446, 4.808, 18.021], [-0.161, 3.088, 23.093], [6.654, 8.514, 17.848], [2.428, 4.84, 21.988], [0.984, 4.841, 23.511], [9.096, -0.408, 21.503], [2.239, 6.573, 18.101], [3.842, 6.586, 21.504], [6.237, 1.334, 23.514], [4.107, -0.442, 19.322], [8.344, 1.362, 19.834], [2.809, 2.974, 17.876], [1.232, 8.453, 18.08], [4.742, 6.26, 17.499], [5.251, 1.22, 19.379], [7.874, -0.426, 17.827], [2.635, 8.383, 19.819], [-0.161, 6.588, 23.085], [7.373, 6.632, 18.198], [1.311, 6.588, 21.693], [3.794, 8.336, 23.46], [7.678, 8.337, 21.98], [9.026, 6.69, 19.303], [0.356, 2.769, 18.692], [6.562, 6.587, 21.692], [0.986, 8.335, 23.51], [9.101, -0.508, 19.399], [9.043, 8.339, 23.455], [3.792, 4.841, 23.465], [1.858, 4.825, 16.233], [8.992, 4.135, 15.711], [4.18, 5.109, 14.903], [7.823, 8.439, 19.818], [9.221, 4.924, 12.352], [-0.158, 1.276, 14.416], [7.904, 3.292, 17.823], [3.75, 9.764, 15.532], [3.53, 3.076, 15.578], [10.125, 3.48, 13.823], [6.774, 1.448, 16.861], [7.427, 4.093, 13.813], [5.147, 8.265, 19.318], [2.848, 1.626, 13.938], [2.687, -0.489, 17.814], [9.742, 9.203, 14.938], [5.101, 4.812, 19.615], [9.75, 7.726, 17.221], [6.161, 6.265, 14.502], [0.8, 7.864, 13.915]]}, "notes_on_the_results": {"known_limit": "Where our DFT code holds a lanthanide's 4f shell in the core, it uses pslibrary's PAW files with an added f projector. That projector was set by agreement with VASP, so a repeat in VASP isn't wholly independent. "}, "run_times": ["melt and quench of 2 cells with the learned potential PET-MAD, 64 runs (163 atoms): 2,333 to 4,987 s each on 4 vCPUs (AMD EPYC, Intel Xeon).", "r²SCAN relaxation in our DFT code, 128 runs (163 atoms): 156 to 1,598 s each on 16 vCPUs (AMD EPYC, Intel Xeon).", "HSE06 single point in our DFT code, 4 runs (163 atoms): 1,265 to 1,348 s each on 16 vCPUs (AMD EPYC, Intel Xeon)."]}